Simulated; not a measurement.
{"formula": "Rh2PtZn", "space_group": "I-4m2", "property": "band gap", "method": {"name": "HSE06, without phonons or spin–orbit coupling", "program": "dft", "known_error": "In our tests HSE06 closed several narrow gaps, of up to 0.3 eV, and an optical one of 0.75 eV. A zero can also be false where the real crystal has a lower symmetry."}, "values": {"band_gap_eV": 0.0, "band_gap_with_spin_orbit_eV": null}, "structure": {"cell": {"a": 3.843, "c": 7.583}, "sites": [["Rh", "2a", 0, 0, 0], ["Rh", "2c", 0, 0.5, 0.25], ["Pt", "2b", 0, 0, 0.5], ["Zn", "2d", 0, 0.5, 0.75]], "relaxed_in": "r²SCAN", "starting_structure": "a calculated one from the Alexandria database"}, "ground_state": {"method": "r²SCAN", "program": "dft", "energy_above_hull_meV_per_atom": 50, "band_gap_eV": 0.0, "band_gap_with_spin_orbit_eV": 0.0, "magnetic_order": "none"}, "notes_on_the_results": {"notes": ["HSE06 with spin–orbit coupling wasn't run, since so plain a metal would have no gap with it either."]}, "run_times": {"this_property": ["HSE06 single point with band energies (4 atoms, 245 k-points, bands at 14 k-points): 18 s on 16 vCPUs (AMD EPYC)."]}}